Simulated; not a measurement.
{"formula": "Li2O2", "space_group": "P4_2/mnm", "property": "lattice thermal conductivity", "of": {"temperature_K": 300}, "method": {"name": "the phonons' Boltzmann equation by relaxation times, with three-phonon and isotope scattering, and wave-like tunnelling between branches, on forces from r²SCAN", "program": "The DFT code and phono3py 4.13, with our own scripts for the force constants", "known_error": "In our tests near 300 K, some in PBEsol, crystals that were too anharmonic for this method or had imaginary modes came out at 0.3 to 4 times the measured value."}, "notes": ["Wavevectors q are in the reciprocal axes of the conventional cell.", "The remaining notes are on the crystal's structure and ground state.", "The gap in r²SCAN is typically 20 to 30% too narrow, by our tests."], "caution": "Some of these results are doubtful; see the notes after them.", "values": {"conductivity_W_per_m_K": null}, "structure": {"cell": {"a": 4.729, "c": 3.437}, "sites": [["Li", "4f", 0.2365, 0.2365, 0], ["O", "4g", 0.3871, 0.6129, 0]], "relaxed_in": "r²SCAN", "starting_structure": "a calculated one from the Alexandria database"}, "ground_state": {"method": "r²SCAN", "program": "dft", "energy_above_hull_meV_per_atom": 46, "magnetic_order": "none"}, "notes_on_the_results": {"notes": ["The conductivity isn't settled, since the fitted force constants give imaginary phonons, among them a long sound wave of 8i cm⁻¹ at q = (1/11, 1/11, 0) (in the Brillouin zone of P4_2/mnm), moving the atoms mostly perpendicular to c, with 70% of its kinetic energy on O and 30% on Li, which may be the fit's error or a real instability.", "With the imaginary modes simply left out, phono3py gives 14 W/(m K) at 300 K, as a mean over directions, with principal values from 10 to 22. That is by relaxation times and tunnelling, and without four-phonon scattering. It may be far off, and counts as no value. In our test in DFT, five real crystals with modes of up to 110i cm⁻¹ came out at 0.3 to 1.9 times their measured conductivities.", "A separate calculation of its harmonic spectrum, by frozen waves, found no imaginary mode at its own wavevectors.", "The remaining notes are on the crystal's structure and ground state.", "The crystal lies 46 meV per atom above another structure of this formula, one from the Materials Project in space group P6_3/mmc."]}, "run_times": {"this_property": ["Drawing of randomly displaced supercells: 1 s on 4 vCPUs (Intel Xeon).", "r²SCAN single point, 94 runs: from 7 s (24 atoms, 12 k-points) to 15 s (40 atoms, 16 k-points) on 4 vCPUs (Intel Xeon), summing to 17 min.", "r²SCAN DFPT permittivity and Born charges with their ground state (8 atoms, 175 k-points, further k-points of its own for the field's response): 10 s on 4 vCPUs (Intel Xeon).", "phono3py, harmonic phonons, after a fit of force constants to given forces (8 atoms, 1,573 q-points): 8 s on 16 vCPUs (Intel Xeon).", "phono3py, phonon Boltzmann transport by relaxation times with three-phonon scattering, after a fit of force constants to given forces (8 atoms, 1,573 q-points): 72 s on 16 vCPUs (Intel Xeon).", "Together these used 91 vCPU-minutes."]}}